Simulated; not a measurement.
{"formula": "CdSe", "space_group": "P6_3mc", "property": "point defect", "of": {"defect": "Ag on Cd's site"}, "method": {"name": "r²SCAN+rVV10 supercell at one k-point, searched from several starting structures in PBEsol, corrected for its size, and set against HSE06's band edges, with the energies of the states that are stable or nearly so from a larger supercell of 96 atoms", "program": "VASP 6.6.1, with our DFT code for the band edges and the permittivity, and pydefect 0.10.1 for the correction", "known_error": "Twenty-four acceptors' levels were 0.26 eV from measured ones on average, and mostly too deep, and localised holes were up to 0.8 eV too deep; formation energies were 0.5 eV off for Schottky and Frenkel pairs, nearly all in halides, and a like calculation of neutral oxygen vacancies was 0.8 eV off; those tests had no larger supercell, with which 21 acceptors' error fell from 0.22 to 0.16 eV."}, "notes": ["Charges from +3 to −3 were calculated, in a supercell of 48 atoms whose images lie 11.1 Å apart. There, at one mean-value k-point, away from Γ, VASP relaxed 26 defect structures with PBEsol, and then, with r²SCAN+rVV10, the best at each charge that the defect held. A relaxation stops, often at its first step in the second functional, once it is predicted to gain under 4 meV more in the first or 8 meV in the second, and that gain is counted. One that runs out of steps may have up to 50 meV left. The size correction (after Kumagai and Oba) uses a static permittivity of 9.4 to 9.9 by axis.", "Where Ag has a partly filled d or f shell, its levels are less sure, since r²SCAN misplaces such a shell."], "caution": "Some of these results are doubtful; see the notes after them.", "values": {"host_band_gap_eV": 1.58, "stable_charges": [0, -1], "further_charges_may_be_stable": true, "transition_levels": [{"charges": "0/-1", "above_valence_band_eV": 0.65, "below_conduction_band_eV": 0.94, "kind": "hole localised at the defect"}], "formation_energy_with_fermi_level_at_valence_band_top_eV": {"0": 0.8, "-1": 1.44}, "formation_energy_with_fermi_level_in_mid_gap_eV": 0.65, "growth_for_these_energies": {"favours_the_defect": "most", "chemical_potentials_from_elements_at_0_K_eV": {"Ag": -0.16, "Cd": -1.4}, "in_equilibrium_with": ["solid AgSe₂ (structure by analogy)", "solid Ag₂Se from the Materials Project"]}, "unpaired_electrons": {"0": 1, "-1": 0}}, "structure": {"cell": {"a": 4.317, "c": 7.042}, "sites": [["Cd", "2b", "1/3", "2/3", 0], ["Se", "2b", "1/3", "2/3", 0.3757]], "relaxed_in": "r²SCAN+rVV10", "starting_structure": "a measured one from the Crystallography Open Database"}, "ground_state": {"method": "r²SCAN+rVV10", "program": "our DFT code", "energy_above_hull_meV_per_atom": 0, "magnetic_order": "none"}, "notes_on_the_results": {"notes": ["Aligned by the mean electrostatic potential, HSE06's valence-band top lies 0.27 eV below r²SCAN+rVV10's, and its conduction-band bottom 0.24 eV above r²SCAN+rVV10's, whose gap is 1.07 eV with the supercell's settings. Unless it is said below, a deep level stays put while those edges move, so its depth changes by that edge's shift.", "With r²SCAN+rVV10, VASP also relaxed the states that are stable or nearly so in a larger supercell, of 96 atoms whose images lie 14.1 Å apart, and corrected them likewise. That changed their energies by −0.02 eV at 0 with the hole trapped and 0.00 eV at −1. The results include those changes, while the structures, the relaxation that follows a capture and any other state's energy are the first cell's. Counting from the valence-band top, the first cell alone gave (0/−1) at 0.62 eV.", "At the level (0/−1) the hole is localised on and around one Ag (one with 4 Se neighbours). Its energy is taken from the orbital that it empties, in the distorted cell with that orbital filled, since r²SCAN would spread it out, and moves with the valence-band top from r²SCAN to HSE06. It isn't known whether the defect can turn positive, since no starting structure put a second hole into the first one's distortion.", "At a charge of −1, it has 4 Se at 2.61 Å, where Cd had 4 Se at 2.64 Å. At a charge of 0 the defect has the localised hole. 30% of its orbital is on one Ag, with 30% in all on two Se nearby. The Ag's 4 bonds to Se, of 2.61 Å, shorten by 0.01 Å.", "The following capture's numbers are only for information, and aren't settled, since the carrier is loosely trapped, and in GaN such a one's emission came out 0.8 eV too low. At a charge of 0 the defect can capture an electron from the conduction-band bottom, which frees 0.94 eV. The atoms then move, by 2.3 amu^½ Å in mass-weighted distance, and give 0.15 eV to phonons, so the emission peaks at 0.78 eV. Of that relaxation, 0.08 eV is the correction for the cell's size, mostly for the ions' polarisation beyond it. The motion and its forces are only those within the cell. They relax too little within the cell for the phonons' energy to be told from noise, but by a classical estimate the band is 0.21 eV wide at half its height at 300 K. As it came, that energy is 20 meV, for a Huang–Rhys factor of 7.7, which is only for information. The two states' parabolas cross 1.0 eV up, which is the classical barrier to capture without light. Any error in HSE06's gap passes into these energies.", "With the Fermi level less than 0.14 eV below the conduction-band bottom its energy is below zero, so it would form until it had pushed the Fermi level back.", "In GaN, two holes that spread as far over their neighbours as this one still came out about 0.2 eV too deep in the larger supercell. Only the nearest neighbours are listed, so longer bonds may be left out.", "The remaining notes are on the crystal's structure and ground state.", "At its size, the gap in r²SCAN+rVV10 is typically 20 to 40% too narrow, by our tests, and can be under half the real one."]}, "run_times": {"this_property": ["Our DFT code, r²SCAN single point, 2 runs (4 atoms): 6 s (108 k-points) and 7 s (486 k-points) on 4 vCPUs (AMD EPYC).", "Our DFT code, r²SCAN single point with band energies, 3 runs (4 atoms): from 5 s (108 k-points, bands at 3 k-points) to 8 s (108 k-points, bands at 64 k-points) on 4 vCPUs (AMD EPYC), summing to 20 s.", "Our DFT code, HSE06 single point (4 atoms, 196 k-points): 13 s on 16 vCPUs (AMD EPYC).", "Our DFT code, r²SCAN DFPT Γ-point phonons, permittivity and Born charges with their ground state (4 atoms, 245 k-points, 700-point k-mesh for the density and further k-points of its own for the field's response): 83 s on 4 vCPUs (AMD EPYC).", "pydefect, finite-size charge corrections, 34 runs: 2 to 4 s each on 4 vCPUs, summing to 92 s.", "Its runs, timed or not, include those on the perfect crystal, and any on an element, but not those behind its hull of competing phases."]}}